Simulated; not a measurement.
{"formula": "LaMnS3", "space_group": "Pnma", "property": "band gap", "method": {"name": "HSE06, without phonons or spin–orbit coupling", "program": "dft", "known_error": "In our tests on 44 magnetic insulators of 3d metals, HSE06 missed the measured gap, mostly an edge of absorption, by 0.7 eV on average, and was usually too wide."}, "notes": ["HSE06's band edges were sought on its k-mesh, at points where the ground state's bands lie at or near their edges, and where its own levels pointed to a narrower gap. So a place that symmetry doesn't fix is usually taken from those bands, and is only rough.", "HSE06 can hold up moments and open a false gap in a compound that is really a metal, as many with one d electron or a mixed valence are.", "Coordinates of k are in the reciprocal axes of the conventional cell.", "The remaining notes are on the crystal's structure and ground state.", "r²SCAN can give a metal moments that are too large, or that the real one lacks, and can choose the wrong order."], "caution": "The crystal's structure or ground state is in some doubt; see the notes after the results.", "structure": {"cell": {"a": 7.936, "b": 3.928, "c": 13.03}, "sites": [["La", "4c", 0.0804, 0.25, 0.1676], ["Mn", "4c", 0.3482, 0.25, 0.947], ["S", "4c", 0.2074, 0.25, 0.7897], ["S", "4c", 0.3387, 0.25, 0.5089], ["S", "4c", 0.4736, 0.25, 0.1077]], "relaxed_in": "r²SCAN", "starting_structure": "a calculated one from the Open Quantum Materials Database"}, "values": {"band_gap_eV": 0.26, "gap_type": "indirect", "valence_top_at": "near k = (0, 0.15, 0.5)", "conduction_bottom_at": "zone-boundary point k = (0, 0.5, 0)", "least_direct_gap_eV": 0.45, "least_direct_gap_at": "Γ"}, "ground_state": {"method": "r²SCAN", "program": "dft", "energy_above_hull_meV_per_atom": 40, "band_gap_eV": 0.0, "magnetic_order": "antiferromagnetic"}, "notes_on_the_results": {"notes": ["The remaining notes are on the crystal's structure and ground state.", "Against the structure on which the magnetic orders were first compared, the lowest one's relaxation shifts atoms by up to 0.05 Å.", "The ground state's bands, in r²SCAN, touch or overlap only slightly, and that functional can close a real gap."]}, "run_times": {"this_property": ["HSE06 single point with band energies, 4 runs (20 atoms, 42 k-points, spin-polarised): from 1.9 min (bands at 9 k-points) to 2.1 min (bands at 8 k-points) on 32 vCPUs (AMD EPYC), summing to 8.0 min.", "PBEsol+U single point, 2 runs (20 atoms, 6 k-points, spin-polarised): 15 to 17 s each on 4 vCPUs (AMD EPYC).", "PBEsol+U search for the lowest filling of the orbitals (20 atoms, 6 k-points, spin-polarised, light settings): 26 s on 4 vCPUs (AMD EPYC).", "HSE06 single point with band energies (20 atoms, 42 k-points, bands at 9 k-points, spin-polarised): 11 min on 32 vCPUs (AMD EPYC).", "Together these used 10 vCPU-hours."]}}